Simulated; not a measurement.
{"formula": "Sr2Ag3Zn4Ga", "space_group": "P-4m2", "property": "plasma frequency and Fermi velocity", "method": {"name": "r²SCAN", "program": "The DFT code and BoltzTraP2 26.3.1", "known_error": "In our tests on 28 metals, its plasma frequencies missed the measured ones by 13% in the median and were mostly too high, most of all in the magnets Fe and FeSn, at 1.7 and 2.6 times the measured."}, "notes": ["BoltzTraP2 interpolated the bands from 637 irreducible k-points. The sums over the Fermi surface are at 300 K, without spin–orbit coupling. The plasma frequency is Drude's, unscreened. All electrons are taken to have one mean free path λ, which isn't calculated. Correlations that make electrons heavier are left out."], "structure": {"cell": {"a": 4.455, "c": 10.782}, "sites": [["Sr", "2g", 0, 0.5, 0.2462], ["Ag", "1a", 0, 0, 0], ["Ag", "2g", 0, 0.5, 0.6311], ["Zn", "1c", 0.5, 0.5, 0.5], ["Zn", "1d", 0, 0, 0.5], ["Zn", "2g", 0, 0.5, 0.8738], ["Ga", "1b", 0.5, 0.5, 0]], "relaxed_in": "r²SCAN", "starting_structure": "a calculated one from the Alexandria database"}, "values": {"plasma_frequency_eV": 4.91, "rms_fermi_velocity_1e5_m_per_s": 6.52, "resistivity_times_mean_free_path_1e-16_ohm_m2": 14.7, "lowest_plasma_frequency_eV": 3.96, "highest_plasma_frequency_eV": 5.32, "resistivity_times_mean_free_path_along_best_axis_1e-16_ohm_m2": 12.2, "resistivity_times_mean_free_path_along_worst_axis_1e-16_ohm_m2": 25.3}, "ground_state": {"method": "r²SCAN", "program": "dft", "energy_above_hull_meV_per_atom": 53, "magnetic_order": "none"}, "notes_on_the_results": {"notes": ["The plasma frequency is 5.32 eV in the ab plane and 3.96 along c, with a root mean square of 4.91. On their own k-mesh, these sums have 0.46 states per eV and atom at the Fermi level.", "The resistivity times λ is 12.2 × 10⁻¹⁶ Ω m² in the ab plane and 25.3 along c, with a harmonic mean of 14.7."]}, "run_times": {"this_property": ["r²SCAN single point with band energies (10 atoms, 200 k-points, bands at 50 k-points): 31 s on 4 vCPUs (AMD EPYC).", "r²SCAN single point with band energies, 6 runs (10 atoms, 200 k-points): from 15 s (bands at 105 k-points) to 37 s (bands at 320 k-points) on 16 vCPUs (AMD EPYC), summing to 3.0 min.", "BoltzTraP2, band interpolation and Boltzmann transport, 4 runs (10 atoms, 8 bands): from 12 s (50 irreducible k-points) to 18 s (637 irreducible k-points) on 4 vCPUs (AMD EPYC), summing to 58 s.", "Together these used 53 vCPU-minutes."]}}